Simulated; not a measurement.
{"formula": "SrFe3(CO3)4", "space_group": "R3", "property": "magnetic ground state among collinear orders", "method": {"name": "r²SCAN+U (U = 2.5 eV on Fe)", "program": "dft", "known_error": "On oxides and halides with a U in our tests, it told rightly whether a magnet has a net moment or is an antiferromagnet in 158 of 184, missed measured ordered moments by 0.3 μB on average, and gave an order to 10 of 11 that really have none. Its competing phases and elements may have used one too. Put on one zero, their energies agreed within 0.13 meV per atom in nine of ten, but about one magnetic run in fifty ended in another state."}, "notes": ["The moments are spins alone, and a site's is that within a sphere whose radius is about 0.4 of its atom's shortest bond.", "A label such as O2 counts that element's sites, in the structure's order.", "In our tests on oxides, the gap in r²SCAN with a U missed measured ones by 0.5 eV on average, and was about as often too wide as too narrow.", "With a U, an order of the d orbitals can distort a crystal far more than it really does."], "caution": "Some of these results are doubtful; see the notes after them.", "values": {"magnetic_order": "antiferromagnetic", "kind_of_order_is_decided_in_this_method": true, "net_moment_μB_per_formula_unit": 0.0, "site_moments_μB": {"Fe": [3.46, -3.46], "O2": [0.03, -0.03], "O4": [0.03, -0.03]}, "list_of_orders": [{"order": "the ground state's order (spins opposed in none of the Fe–Fe pairs at 3.40 Å, 2/3 at 4.43 Å and 2/3 at 4.77 Å)", "energy_meV_per_magnetic_atom": -2.6}, {"order": "spins opposed in 1/3 of the Fe–Fe pairs at 3.40 Å, all at 4.43 Å and 2/3 at 4.77 Å", "energy_meV_per_magnetic_atom": -1.6}, {"order": "spins opposed in 2/3 of the Fe–Fe pairs at 3.40 Å, none at 4.43 Å and 2/3 at 4.77 Å", "energy_meV_per_magnetic_atom": -1.0}, {"order": "spins opposed in 1/3 of the Fe–Fe pairs at 3.40 Å, 1/3 at 4.43 Å and 2/3 at 4.77 Å", "energy_meV_per_magnetic_atom": -1.0}, {"order": "spins opposed in all of the Fe–Fe pairs at 3.40 Å, all at 4.43 Å and none at 4.77 Å", "energy_meV_per_magnetic_atom": -0.9}, {"order": "parallel spins", "energy_meV_per_magnetic_atom": 0}]}, "structure": {"cell": {"a": 9.673, "c": 8.084}, "sites": [["Sr", "3a", 0, 0, 0], ["Fe", "9b", 0.008, 0.5469, 0.0236], ["C", "3a", 0, 0, 0.527], ["C", "9b", 0.1232, 0.3361, 0.8605], ["O", "9b", 0.0017, 0.1934, 0.206], ["O", "9b", 0.016, 0.5959, 0.5452], ["O", "9b", 0.1219, 0.4435, 0.5], ["O", "9b", 0.134, 0.1323, 0.5274]], "relaxed_in": "r²SCAN+U (U = 2.5 eV on Fe)", "starting_structure": "a calculated one from the Alexandria database"}, "ground_state": {"method": "r²SCAN+U", "program": "dft", "energy_above_hull_meV_per_atom": 27}, "notes_on_the_results": {"notes": ["By their coarse meshes of k-points, the list's energies can be several meV off.", "The crystal's relaxation began in space group R32 with 20 atoms in the primitive cell, and didn't keep that symmetry.", "Spins are parallel out to 3.40 Å, and opposed in 2/3 of the Fe–Fe pairs at 4.43 Å and in 2/3 at 4.77 Å. The spins form (1 −2 0) layers 1.8 to 3.0 Å apart, two up and two down.", "This is the lowest state found from ten collinear starts. The list's distances and energies, per Fe, are from rougher runs with fewer k-points, on the structure relaxed from parallel spins. With the full k-points, and relaxed only where that promised a gain, this state lies 2.6 meV per Fe below parallel spins. Relaxing this order promised next to no gain, so its structure is the one to which the parallel start relaxed. The list leaves out further states, from −0.5 up.", "The electrons with a U may settle in several states, and this is the lowest that a search found in this cell. The orbitals with a U have less symmetry than the starting structure, and the atoms were free to follow."]}}